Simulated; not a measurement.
{"formula": "BiGaCrO6", "space_group": "P4_2nm", "property": "electric field gradients and quadrupole couplings", "method": {"name": "r²SCAN", "program": "dft", "known_error": "In our tests on 74 crystals, none a known magnet or with a U, 83 quadrupole couplings lay typically 10% from the measured ones, but small ones can be far off, and in four salts with nearly degenerate d orbitals Fe's Mössbauer splittings were mostly 1.6 to 3 times too large."}, "notes": ["The gradients are for atoms at rest. Vzz is the tensor's principal value of largest size. A coupling is the size of eQVzz/h, for the isotope's tabulated quadrupole moment Q (Stone, IAEA, INDC(NDS)-0833, 2021, and for Bi arXiv:2503.19488). A site's number counts its element's sites in the structure's order. The gradients are calculated with harder PAW data than usual, which can change the gradients at elements other than Bi by about a tenth.", "Spin–orbit coupling is left out, which can move the gradients at and beside Bi. In our tests it moved some heavy elements' by next to nothing, and Bi's in Bi₂Se₃ by over half.", "The gradients are those of the magnetic state, whose order, uneven filling of the orbitals or slight distortion can give a site a gradient or an asymmetry that the structure's symmetry forbids. Where it makes a site's atoms differ, the largest is given. An NQR line leaves out the hyperfine field of that order, which would split it.", "The remaining notes are on the crystal's structure and ground state.", "r²SCAN can choose the wrong magnetic order, or give one to a crystal that really has none."], "caution": "The crystal's structure or ground state is in some doubt; see the notes after the results.", "values": {"sites": {"Bi": {"Vzz_1e21_V_per_m2": 15.6, "asymmetry": 0.14, "Vzz_axis": "at right angles to c", "isotope": "209Bi", "quadrupole_coupling_size_MHz": 159, "highest_NQR_line_MHz": 26.5}, "Ga": {"Vzz_1e21_V_per_m2": 2.62, "asymmetry": 0.14, "isotope": "69Ga", "quadrupole_coupling_size_MHz": 10.8, "highest_NQR_line_MHz": 5.42}, "Cr": {"Vzz_1e21_V_per_m2": -9.76, "asymmetry": 0.4, "isotope": "53Cr", "quadrupole_coupling_size_MHz": 35.4, "highest_NQR_line_MHz": 18.2}, "O1": {"Vzz_1e21_V_per_m2": -9.6, "asymmetry": 0.79, "isotope": "17O", "quadrupole_coupling_size_MHz": 5.94, "highest_NQR_line_MHz": 1.63}, "O2": {"Vzz_1e21_V_per_m2": -10.4, "asymmetry": 0.48, "isotope": "17O", "quadrupole_coupling_size_MHz": 6.44, "highest_NQR_line_MHz": 1.86}, "O3": {"Vzz_1e21_V_per_m2": -8.2, "asymmetry": 0.71, "isotope": "17O", "quadrupole_coupling_size_MHz": 5.07, "highest_NQR_line_MHz": 1.41}}}, "structure": {"cell": {"a": 4.605, "c": 9.289}, "sites": [["Bi", "2a", 0, 0, 0], ["Ga", "2a", 0, 0, 0.3336], ["Cr", "2a", 0, 0, 0.668], ["O", "4c", 0.1806, 0.1806, 0.5037], ["O", "4c", 0.1982, 0.1982, 0.8202], ["O", "4c", 0.209, 0.209, 0.1752]], "relaxed_in": "r²SCAN", "starting_structure": "a calculated one from the Alexandria database"}, "ground_state": {"method": "r²SCAN", "program": "dft", "energy_above_hull_meV_per_atom": 157, "magnetic_order": "antiferromagnetic"}, "notes_on_the_results": {"notes": ["Among the atoms of Bi, Vzz lies along 2 different directions.", "By Löwdin's projections, Bi's p orbital along the axis of Vzz holds 0.53 electrons, and the two across it 0.55 each on average. These counts move charge from anions to cations, so they compare only between sites with like neighbours, and to about 0.03 electron. In our tests an imbalance of under 0.2 electron followed the gradient poorly.", "The remaining notes are on the crystal's structure and ground state.", "The ground state's band edges weren't searched for again with spin–orbit coupling, so its gap with that may be too wide.", "Without a U, the gap in r²SCAN of a compound with moments on an open d shell can be several times too narrow."]}, "run_times": {"this_property": ["r²SCAN single point with electric field gradients (36 atoms, 100 k-points, spin-polarised, 800 eV cutoff): 2.4 min on 16 vCPUs (AMD EPYC).", "r²SCAN single point (36 atoms, 100 k-points, spin-polarised): 55 s on 16 vCPUs (AMD EPYC).", "Together these used 54 vCPU-minutes."]}}